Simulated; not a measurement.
{"formula": "CsLiSnAs2", "space_group": "C2/m", "property": "effective masses", "method": {"name": "r²SCAN+rVV10 without spin–orbit coupling or phonons, as the bare bands' conductivity masses, averaged over each edge's carriers at 300 K", "program": "The DFT code and BoltzTraP2 26.3.1"}, "notes": ["A carrier's mass is the harmonic mean over directions.", "The distance to the next band is the least at one k-point, among the states within 0.1 eV of the edge.", "Coordinates of k are in the reciprocal axes of the conventional cell."], "caution": "Some of these results are doubtful; see the notes after them.", "values": {"electron_mass_mₑ": 0.18, "electron_masses_by_direction_mₑ": {"along b": 0.091, "at 16° from [101]": 0.32, "along [10−1]": 0.42}, "electron_density_of_states_mass_mₑ": 0.21, "effective_density_of_conduction_states_at_300_K_per_cm3": 2.3e+18, "conduction_bottom_at": "Γ", "distance_to_the_next_conduction_band_eV": 0.76, "hole_mass_mₑ": 0.93, "hole_masses_by_direction_mₑ": {"along b": 0.34, "along a": 5.0, "normal to the ab plane": 34}, "hole_density_of_states_mass_mₑ": 2.8, "effective_density_of_valence_states_at_300_K_per_cm3": 1.2e+20, "valence_top_at": "zone-boundary point k = (1, 0, −0.5)", "distance_to_the_next_valence_band_eV": 0.23}, "structure": {"cell": {"a": 13.927, "b": 4.265, "c": 10.386, "beta": 99.15}, "sites": [["Cs", "4i", 0.1468, 0, 0.1618], ["Li", "4i", 0.1839, 0, 0.5613], ["Sn", "4i", 0.4431, 0, 0.338], ["As", "4i", 0.1238, 0, 0.8023], ["As", "4i", 0.3726, 0, 0.561]], "relaxed_in": "r²SCAN+rVV10", "starting_structure": "a calculated one from the Alexandria database"}, "ground_state": {"method": "r²SCAN+rVV10", "program": "dft", "energy_above_hull_meV_per_atom": 39, "magnetic_order": "none"}, "notes_on_the_results": {"notes": ["HSE06 puts the valence top near k = (0.67, 0, 0.33), so the holes' masses may differ from these.", "The gap of these bands, 0.33 eV, is well under HSE06's with spin–orbit coupling, 0.72, so a light band's mass is probably too light.", "The remaining notes are on the crystal's structure and ground state.", "The crystal lies 39 meV per atom above another structure of this formula, one from our own calculations in space group I-4m2.", "In r²SCAN+rVV10, a gap as narrow as this crystal's is often half the real one, or less."], "on_the_method": {"known_error": "These bands' gap is far from HSE06's, which our tests don't cover, and a light band's mass can then be off by a factor of two or more."}}, "run_times": {"this_property": ["r²SCAN+rVV10 single point with band energies, 6 runs (10 atoms, 96 k-points): from 8 s (bands at 255 k-points) to 33 s (bands at 251 k-points) on 16 vCPUs, summing to 92 s.", "r²SCAN+rVV10 single point with band energies (10 atoms, 96 k-points, bands at 1 k-point): 15 s on 4 vCPUs (Intel Xeon).", "BoltzTraP2, band interpolation and Boltzmann transport (10 atoms, 4 bands, 694 irreducible k-points): 21 s on 4 vCPUs (AMD EPYC).", "Together these used 27 vCPU-minutes."]}}